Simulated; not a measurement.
{"reaction": "Zr(OtBu)4 + NH3 → Zr(NH2)(OtBu)3 + tBuOH", "what": "Exchange of OtBu in tetrakis(tert-butoxo)zirconium with NH3, in the gas", "ligands": {"OtBu": "tert-butoxo", "NH2": "amido"}, "about": "Each species is calculated as one uncharged molecule in vacuum, in its lowest form found, whatever its form in a real solid, liquid or vapour. Molecules are chosen to fill series, and some have never been made.", "series": ["Exchange of OtBu in M(OtBu)4 with NH3, in the gas", "Exchange of X in ZrX4 with NH3, in the gas", "Exchange of OtBu in Zr(OtBu)4 with a co-reactant, in the gas"], "method": {"program": "The DFT code, in Gaussian basis sets, with all electrons and scalar relativity (X2C).", "structures": "Shapes, conformers and spins were searched with the learned potential OrbMol-v2. The lowest few of each spin were then relaxed in PBE0-D3(BJ), which also gave the harmonic vibrations. That used x2c-TZVPPall on C and H, and the energies' basis on other atoms.", "energies": "Single points on those structures, each with a search for lower electronic states, in x2c-TZVPPall (quadruple zeta from K on) with added diffuse functions, and with no counterpoise correction. Open shells are unrestricted, and so is a singlet where that lowers it. Each species has the spin that is lowest in ωB97M-V, which is the main method. ωB97M(2) is a double hybrid.", "thermal_terms": "An ideal gas at 1 bar, of rigid rotors with PBE0-D3(BJ)'s unscaled harmonic vibrations. The entropy of modes under about 100 cm⁻¹ is damped by Grimme's formula. Only one conformer counts, so entropies and free energies of floppy molecules are rough. All the methods share these terms, and the spin–orbit shift.", "charges_and_bond_orders": "Intrinsic charges and spin populations come from the DFT code's own form of intrinsic atomic orbitals, and bond orders are Wiberg–Mayer indices in similar orbitals.", "spin_orbit_coupling": "Its shift is that of self-consistent two-component PBE0, in a triple-zeta basis with spin–orbit core potentials on heavy atoms. A light degenerate radical has its first-order lowering instead, and a free F, Cl or Br atom has its hydride's shift plus that lowering (an atom's from the DFT code's built-in PBE atom)."}, "check_against_measurements": "This reaction counts as unchecked, as the check had too few cases like it. On 30 measured exchange enthalpies (nearly all the mean, per ligand, of replacing all of a centre's halides, methyls or hydrides with HF or water), ωB97M-V is off by a mean of 5 kJ/mol (11%), and passes the marks that were set beforehand.", "check_of_the_search": "Of 139 random reactions that were searched again, with 2.5 times the effort and other random starts, 0 of 263 species and 2 of 32 saddles came out over 4 kJ/mol lower. The largest fall in a barrier was 41 kJ/mol (13%). The reaction enthalpies moved by a mean of 0.1 kJ/mol (0.04%). That leaves out 1 whose repeat hadn't ended.", "products_less_reactants": {"enthalpy_at_298_K_kJ_per_mol": {"ωB97M-V": 82.6, "PBE0-D3(BJ)": 81.7, "r²SCAN-D4": 82.6, "ωB97M(2)": 86.3}, "agreement": "The 4 values agree on its sign. They span 5 kJ/mol, or 6% of ωB97M-V's.", "its_parts_kJ_per_mol": {"ωB97M-V electronic energy": 85.4, "spin–orbit shift": 0.0, "PBE0-D3(BJ) zero-point energy": 1.2, "heating to 298 K": -3.9}, "PBE0-D3(BJ)_entropy_at_298_K_J_per_mol_K": 18, "ωB97M-V_Gibbs_energy_at_1_bar_kJ_per_mol": {"298 K": 77, "500 K": 71, "700 K": 63}, "D3(BJ)_dispersion's_part_of_PBE0's_value_kJ_per_mol": 5.4}, "barrier": {"path": "One step, in the reactant's spin, in which one molecule of the co-reactant binds to the centre, and passes a hydrogen to the leaving ligand's donor atom. No other mechanism was searched, and one may be faster. Any complex of the two reactants isn't calculated here. Where a Lewis acid meets a base such as NH3 or H2O, the barrier from their complex can be higher by 100 kJ/mol or more.", "search": "It's the lowest found in 48 tries with the learned potential OrbMol-v2, refined in PBE0-D3(BJ). Only the potential's own saddle, which lies close by, was followed downhill to both sides.", "check_against_measurements": "This kind of step is unchecked, as the check had no such case. A check on 9 measured activation energies (of β-hydride elimination from alkyls of B, Al and Ga, and of the decay of SiH4, Si2H6 and GeH4) missed its marks, as only 5 gave a saddle in PBE0. With ωB97M-V added for such saddles, 9 of the same cases give one, and ωB97M-V is off by a mean of 10 kJ/mol (6.3%), and most on Si2H6, whose saddle lies under its products. Its changes between like molecules are 83% off, and too few are clear for a verdict.", "notes": ["In enthalpy the saddle lies below the separate products, so parting those takes more than this barrier."], "from_the_separate_reactants_to_the_saddle_without_tunnelling": {"enthalpy_at_298_K_kJ_per_mol": {"ωB97M-V": 33.6, "PBE0-D3(BJ)": 30.5, "r²SCAN-D4": 27.4, "ωB97M(2)": 39.0}, "agreement": "The 4 values agree on its sign. They span 12 kJ/mol, or 35% of ωB97M-V's.", "its_parts_kJ_per_mol": {"ωB97M-V electronic energy": 41.8, "spin–orbit shift": 0.0, "PBE0-D3(BJ) zero-point energy": -1.9, "heating to 298 K": -6.3}, "PBE0-D3(BJ)_entropy_at_298_K_J_per_mol_K": -198, "ωB97M-V_Gibbs_energy_at_1_bar_kJ_per_mol": {"298 K": 93, "500 K": 132, "700 K": 171}, "D3(BJ)_dispersion's_part_of_PBE0's_value_kJ_per_mol": -25.6}, "saddle_in_PBE0-D3(BJ)": {"imaginary_wavenumber_cm⁻¹": 714, "breaking": [{"bond": "N–H", "length_Å": 1.394, "order": 0.36}, {"bond": "Zr–O", "length_Å": 2.246, "order": 0.36}], "forming": [{"bond": "O–H", "length_Å": 1.12, "order": 0.48}, {"bond": "Zr–N", "length_Å": 2.262, "order": 0.53}], "moving_hydrogen's_intrinsic_charge_e": 0.34, "centre's_intrinsic_charge_e": 1.59, "atoms_Å": "Zr 0.000 0.000 0.000; C -1.368 -1.136 3.528; C -0.977 -2.075 2.394; C -2.188 -2.870 1.923; C 0.132 -3.018 2.845; O -0.499 -1.311 1.325; H -1.748 -1.691 4.388; H -2.143 -0.445 3.191; H -0.502 -0.553 3.847; H -2.600 -3.479 2.730; H -1.909 -3.532 1.101; H -2.967 -2.192 1.569; H 0.434 -3.666 2.021; H -0.196 -3.644 3.677; H 1.004 -2.445 3.167; C -1.303 1.946 -3.257; C -0.088 2.434 -2.478; C 1.195 1.916 -3.105; C -0.073 3.952 -2.397; O -0.145 1.921 -1.155; H -1.274 2.302 -4.289; H -1.326 0.855 -3.262; H -2.224 2.312 -2.797; H 2.055 2.235 -2.515; H 1.310 2.296 -4.123; H 1.183 0.826 -3.140; H -0.982 4.318 -1.915; H 0.785 4.289 -1.813; H -0.013 4.396 -3.393; C 0.424 -3.354 -1.578; C -0.346 -2.264 -2.313; C -1.828 -2.612 -2.379; C 0.218 -2.069 -3.714; O -0.210 -1.052 -1.613; H 0.045 -3.458 -0.561; H 0.328 -4.315 -2.088; H 1.483 -3.096 -1.524; H -2.230 -2.728 -1.371; H -2.379 -1.815 -2.881; H -1.991 -3.543 -2.926; H 0.133 -2.986 -4.301; H -0.320 -1.274 -4.233; H 1.272 -1.791 -3.658; C 3.213 0.263 2.426; C 3.137 0.078 0.916; C 3.481 -1.357 0.539; C 4.068 1.054 0.209; O 1.825 0.353 0.504; H 4.220 0.064 2.798; H 2.941 1.286 2.692; H 2.519 -0.418 2.922; H 3.404 -1.488 -0.543; H 4.497 -1.614 0.845; H 2.788 -2.050 1.020; H 3.989 0.928 -0.872; H 5.106 0.892 0.504; H 3.790 2.080 0.455; N -1.645 1.429 0.609; H -1.036 2.040 -0.487; H -1.583 1.905 1.500; H -2.600 1.107 0.519"}}, "rates": {"method": "Transition-state theory for this one path, with no tunnelling or recrossing, for a free precursor molecule in 100 Pa of the co-reactant. It's capped where the step or its reverse would outrun the collisions of hard spheres 5 Å across. Where the two bind by over about 90 kJ/mol, most of the precursor can be held as their complex, and reacts more slowly than this. It's the forward rate alone, in the high-pressure limit, so a small molecule at a reactor's pressure can be far slower, and a surface far faster. The rates aren't checked against measurements, and an error of 10 kJ/mol changes one 8-fold at 300 °C. The methods share their entropies, whose error can be tenfold too, and isn't in the spread.", "200 °C": {"log10_of_the_rate_per_s": {"ωB97M-V": -4.0, "PBE0-D3(BJ)": -3.7, "r²SCAN-D4": -3.4, "ωB97M(2)": -4.6}, "spread_across_methods_in_powers_of_ten": 1.3, "in_ωB97M-V": {"set_by": "the saddle", "ΔH_kJ_per_mol": 34, "log10_of_the_prefactor_of_exp(−ΔH/RT)_per_s": -0.3}}, "300 °C": {"log10_of_the_rate_per_s": {"ωB97M-V": -3.3, "PBE0-D3(BJ)": -3.0, "r²SCAN-D4": -2.7, "ωB97M(2)": -3.8}, "spread_across_methods_in_powers_of_ten": 1.1, "in_ωB97M-V": {"set_by": "the saddle", "ΔH_kJ_per_mol": 35, "log10_of_the_prefactor_of_exp(−ΔH/RT)_per_s": -0.1}}, "400 °C": {"log10_of_the_rate_per_s": {"ωB97M-V": -2.8, "PBE0-D3(BJ)": -2.5, "r²SCAN-D4": -2.3, "ωB97M(2)": -3.2}, "spread_across_methods_in_powers_of_ten": 0.9, "in_ωB97M-V": {"set_by": "the saddle", "ΔH_kJ_per_mol": 36, "log10_of_the_prefactor_of_exp(−ΔH/RT)_per_s": 0.1}}}, "species": [{"species": "Zr(OtBu)4", "name": "tetrakis(tert-butoxo)zirconium", "formula": "C16H36O4Zr", "spin": "singlet", "starts_relaxed": {"by the learned potential": 48, "by DFT, until clearly higher": 2}, "in_PBE0-D3(BJ)": {"bonds_to_the_centre": [{"ligand": "OtBu", "count": 4, "distances_Å": {"Zr–O": 1.925}, "bond_order": 0.95, "relaxed_force_constant_N_per_m": 375, "ligand's_intrinsic_charge_e": -0.39}], "angles_degrees": {"O–Zr–O": [109, 110]}, "centre's_charge_e": {"intrinsic": 1.57, "Bader": 2.64}, "dipole_moment_D": 0.11, "highest_filled_level_eV": -7.36, "orbital_gap_eV": 7.01, "zero_point_energy_kJ_per_mol": 1315.2, "entropy_at_298_K_J_per_mol_K": 830, "strongest_harmonic_infrared_bands_[cm⁻¹,km/mol]": [[541, 213], [1068, 1450], [1227, 1169], [3046, 225], [3132, 631]], "atoms_Å": "Zr 0.000 0.000 0.000; C -2.573 0.757 3.046; C -1.778 -0.510 2.765; C -2.715 -1.685 2.515; C -0.833 -0.816 3.919; O -1.012 -0.303 1.610; H -3.195 0.643 3.937; H -3.220 0.990 2.199; H -1.896 1.599 3.202; H -3.331 -1.891 3.392; H -2.139 -2.580 2.276; H -3.374 -1.466 1.672; H -0.249 -1.712 3.699; H -1.384 -0.980 4.847; H -0.141 0.015 4.068; C -1.108 2.570 -2.963; C -1.022 2.807 -1.461; C 0.007 3.885 -1.148; C -2.385 3.189 -0.900; O -0.612 1.615 -0.849; H -1.434 3.471 -3.486; H -0.132 2.276 -3.353; H -1.817 1.768 -3.176; H 0.080 4.032 -0.069; H -0.265 4.836 -1.610; H 0.989 3.586 -1.519; H -3.111 2.401 -1.110; H -2.322 3.317 0.182; H -2.745 4.120 -1.341; C -1.286 -3.599 -1.440; C -0.394 -2.553 -2.095; C -1.039 -2.022 -3.368; C 0.982 -3.133 -2.393; O -0.239 -1.484 -1.202; H -2.259 -3.165 -1.199; H -1.441 -4.454 -2.101; H -0.831 -3.954 -0.514; H -2.013 -1.584 -3.142; H -0.410 -1.248 -3.813; H -1.179 -2.819 -4.101; H 0.913 -3.973 -3.088; H 1.624 -2.369 -2.834; H 1.449 -3.483 -1.471; C 3.471 0.103 2.177; C 3.229 0.372 0.698; C 4.028 -0.600 -0.161; C 3.589 1.811 0.351; O 1.867 0.181 0.431; H 4.522 0.240 2.436; H 2.872 0.783 2.785; H 3.183 -0.921 2.424; H 3.828 -0.418 -1.218; H 5.100 -0.491 0.014; H 3.741 -1.627 0.070; H 3.387 2.004 -0.705; H 4.645 2.011 0.544; H 2.990 2.502 0.946"}}, {"species": "NH3", "name": "ammonia", "formula": "H3N", "smiles": "N", "spin": "singlet"}, {"species": "Zr(NH2)(OtBu)3", "name": "amidotris(tert-butoxo)zirconium", "formula": "C12H29NO3Zr", "spin": "singlet", "starts_relaxed": {"by the learned potential": 48, "by DFT, until clearly higher": 2}, "in_PBE0-D3(BJ)": {"bonds_to_the_centre": [{"ligand": "NH2", "count": 1, "distances_Å": {"Zr–N": 2.058}, "bond_order": 0.97, "relaxed_force_constant_N_per_m": 282, "ligand's_intrinsic_charge_e": -0.41}, {"ligand": "OtBu", "count": 3, "distances_Å": {"Zr–O": 1.924}, "bond_order": 0.96, "relaxed_force_constant_N_per_m": 370, "ligand's_intrinsic_charge_e": -0.39}], "angles_degrees": {"N–Zr–O": [108, 109, 112], "O–Zr–O": [107, 108, 113]}, "centre's_charge_e": {"intrinsic": 1.56, "Bader": 2.6}, "dipole_moment_D": 1.01, "highest_filled_level_eV": -6.64, "orbital_gap_eV": 6.29, "zero_point_energy_kJ_per_mol": 1050.7, "entropy_at_298_K_J_per_mol_K": 717, "strongest_harmonic_infrared_bands_[cm⁻¹,km/mol]": [[610, 190], [1056, 834], [1224, 605], [1264, 246], [3134, 329]], "atoms_Å": "Zr 0.000 0.000 0.000; N 1.831 -0.788 -0.510; H 2.298 -1.549 -0.038; H 2.413 -0.492 -1.281; C -2.721 -2.832 -1.115; C -2.512 -1.422 -1.651; C -3.755 -0.573 -1.419; C -2.160 -1.460 -3.132; O -1.445 -0.837 -0.956; H -1.818 -3.427 -1.261; H -2.941 -2.797 -0.046; H -3.550 -3.328 -1.624; H -3.984 -0.527 -0.353; H -4.620 -0.987 -1.942; H -3.587 0.444 -1.780; H -1.987 -0.448 -3.503; H -2.964 -1.911 -3.717; H -1.249 -2.042 -3.286; C -1.457 0.928 3.535; C -0.919 -0.436 3.127; C 0.114 -0.926 4.133; C -2.056 -1.440 2.995; O -0.286 -0.312 1.879; H -0.643 1.653 3.585; H -1.943 0.883 4.512; H -2.187 1.280 2.803; H 0.940 -0.216 4.198; H 0.515 -1.892 3.819; H -0.328 -1.039 5.125; H -2.778 -1.095 2.252; H -1.668 -2.408 2.672; H -2.575 -1.574 3.945; C -0.897 3.099 -2.309; C -0.529 3.128 -0.832; C 0.551 4.166 -0.567; C -1.762 3.410 0.018; O -0.021 1.866 -0.478; H -1.299 4.062 -2.634; H -1.650 2.330 -2.494; H -0.017 2.871 -2.912; H 0.207 5.167 -0.833; H 1.442 3.937 -1.153; H 0.825 4.161 0.489; H -2.526 2.650 -0.163; H -1.500 3.393 1.077; H -2.188 4.387 -0.218"}}, {"species": "tBuOH", "name": "tert-butanol", "formula": "C4H10O", "smiles": "CC(C)(C)O", "spin": "singlet"}], "run_times": ["search over shapes, conformers and spins, with the learned potential OrbMol-v2, 4 runs (4 to 57 atoms): 11 to 752 s each on 4 vCPUs (AMD EPYC).", "PBE0-D3(BJ) relaxations and vibrations, in the DFT code (57 atoms): 741 s on 32 vCPUs (AMD EPYC).", "single points in four functionals, with PBE0's charges and bond orders, in the DFT code, 2 runs (57 to 61 atoms): 387 to 742 s each on 32 vCPUs (AMD EPYC, Intel Xeon).", "PBE0-D3(BJ) relaxations and vibrations, in the DFT code, 2 runs (4 to 15 atoms): 7 to 30 s each on 4 vCPUs (AMD EPYC).", "single points in four functionals, with PBE0's charges and bond orders, in the DFT code, 2 runs (4 to 15 atoms): 15 to 38 s each on 4 vCPUs (AMD EPYC).", "PBE0-D3(BJ) relaxations and vibrations, in the DFT code (46 atoms): 1,076 s on 16 vCPUs (AMD EPYC).", "single points in four functionals, with PBE0's charges and bond orders, in the DFT code (46 atoms): 399 s on 16 vCPUs (AMD EPYC).", "PBE0 single points without and with spin–orbit coupling, in the DFT code, 2 runs (46 to 57 atoms): 51 to 76 s each on 16 vCPUs (AMD EPYC).", "PBE0 single points without and with spin–orbit coupling, in the DFT code, 2 runs (4 to 15 atoms): 3 to 5 s each on 4 vCPUs (AMD EPYC).", "search for the saddle point, with the learned potential OrbMol-v2 (61 atoms): 3,441 s on 4 vCPUs (AMD EPYC).", "PBE0-D3(BJ) saddle search and vibrations, in the DFT code (61 atoms): 797 s on 32 vCPUs (AMD EPYC).", "PBE0 single points without and with spin–orbit coupling, in the DFT code (61 atoms): 51 s on 32 vCPUs (Intel Xeon)."]}